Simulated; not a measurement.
{"property": "core-level binding energies and their shifts (XPS)", "surface": "bare RuAl(110)", "species": "SiMe3(OH) (hydroxytrimethylsilane), adsorbed whole. Its O is bonded to 1 Ru of the surface.", "structure_from": "r²SCAN+rVV10 in our DFT code relaxed it, after a search with a learned potential. It's the lowest structure found in which the adsorbate stays whole, and its reactions, which may lead lower, weren't searched for. In that functional it lies at -1.04 eV from the clean slab and the free adsorbate.", "series": ["Core levels after adsorption of trimethylsilyl compounds, Me3SiX, on bare RuAl(110), changing the group X", "Core levels after adsorption of SiMe3(OH) on bare silicides and aluminides, changing the compound"], "slab": "The slab was cut from the bulk crystal, with 4 atomic layers. The lowest 2 are held at the bulk's places. Here its cell has 32 Ru, 32 Al, Si, 3 C, 10 H and O in all, on 1.00 nm², which makes 1.00 of the added species per nm².", "definition": "A binding energy is the energy that takes one electron out of that atom's core shell, with the other electrons relaxed and the nuclei held, as in the main line of an X-ray photoelectron spectrum (XPS). It counts from the Fermi level. For a shift from a gas, the clean face's work function is added. A shift is this line less the other, so that a positive one is a higher binding energy. Its initial-state part is the change in the depth of the shell's Kohn–Sham level without a hole, and its final-state part is the rest, which is negative where the hole is better screened. Satellites, multiplets and vibrations are left out.", "method": "Plane-wave PAW DFT in VASP 6.6.1, in r²SCAN, RPBE and PBEsol, all on that one structure, with a cutoff of 450 eV, real-space projectors, Gaussian smearing of 0.15 eV, a Γ-centred 3×3 mesh, and the Coulomb kernel cut off across the vacuum. The PAW files are Ru, Al_GW, Si_GW, C, H and O. Each energy is the difference of two self-consistent total energies, with and without the hole (ΔSCF). The hole is spherical and has no spin, and the rest of the core is frozen. The runs have no spin. The electron goes to the Fermi level. Our own classical correction, for a charge and its mirror image with the calculated dipole, takes out the repulsion of the hole's periodic images. Charges are Bader's, from critic2, and count the hole's own. They're only a rough guide to a shift, since a hole makes its atom's basin swell, and the border between two atoms of one element moves easily. So a species' gain of Bader electrons overstates what the hole draws from the slab, most of all where its atom is bonded to the surface. A bond here is a distance within about 0.4 Å of the sum of two covalent radii.", "scale": "The calculation gives only differences, so each functional is made to match one measured line of each element, which no shift depends on: Si 2p3/2 at 107.1 eV in SiH4 gas (our estimate from the 107.3 eV that Ozaki et al., 2016 give for Si 2p, which we take for the doublet's centre); O 1s at 539.9 eV in H2O gas (as given by Ozaki et al., 2016); C 1s at 290.84 eV in CH4 gas (as given by Wang and Chong, 2025); Ru 3d5/2 at 280 eV from the Fermi level in ruthenium (as given by the X-Ray Data Booklet); Al 2p3/2 at 72.7 eV from the Fermi level in aluminium (as given by Preobrajenski et al., 2021).", "known_errors": "Our lab check was on faces of metals, clean and with atoms or small molecules. r²SCAN missed 19 measured shifts of the substrate's own top atoms by 0.07 eV on average, or 20% of their mean size (RPBE by 0.06 eV and PBEsol by 0.06 eV), and by 0.1 at most, and had the right sign in 15 of the 15 of 0.2 eV or more. It missed 34 binding energies by 0.20 eV on average, or 0.05% (RPBE by 0.26 eV and PBEsol by 0.27 eV), and by 0.7 at most. In a change of those from one species or surface to another it missed by 0.29 eV, or 23% of the changes' mean size. That met our own marks. It had no case like this one, with such a species on this sort of substrate, so these values' errors may be larger. The scale of Ru and Al is set in a metallic crystal, and carries over to other materials less well. On such scales r²SCAN's binding energies of gases were off from measurements by -0.1 to +0.1 eV for Sn, -1.2 to -0.3 eV for Ti, -1.1 to -0.3 eV for Cr, +0.3 to +0.4 eV for Fe and +0.2 to +0.9 eV for Co (at most 0.3%), and no other element was tested. A distance between such a line and another element's has that error too, and shifts between like compounds should be surer. On the molecules by which we chose the PAW files, r²SCAN's shifts differed on average from those of all-electron PySCF, whose whole core relaxes, by 0.18 eV for Si (7%; 6 molecules; 0.11 eV in the final-state part alone), 0.03 eV for O (2%; 8 molecules; 0.05 eV in the final-state part alone), 0.05 eV for C (1%; 10 molecules; 0.03 eV in the final-state part alone), 0.34 eV for Ru (5%; 3 molecules; 0.07 eV in the final-state part alone) and 0.15 eV for Al (6%; 6 molecules; 0.09 eV in the final-state part alone). In tests on Al, Cu or Ru, a line moved by 0.02 eV on average and 0.07 at most with the holes twice as far apart, at the same coverage (6 holes, in PBEsol); by 0.01 eV on average and 0.02 at most with a finer k-mesh (6 holes, in PBEsol); by 0.04 eV on average and 0.14 at most with a cutoff of 600 eV and exact projectors (6 holes, in r²SCAN). At the top of a tall species the holes' distance moved one by 0.11 eV. No thicker slab of a metal was tested. No shift of a surface species from a free molecule was checked against measurements, and such a one also has the error of the face's vacuum level. The lines are for this coverage, and include the field of the species in the other cells. In three PBEsol tests outside metals, a quarter of the coverage moved a line by 0.14 to 0.37 eV, or 14 to 27% of the species' change to the vacuum level. A line also depends on its structure: bonds 0.02 Å shorter moved one molecule's Hf 4f by 0.22 eV.", "substrate": {"about": "Its own lines are of a hole in a supercell of 128 atoms of the bulk crystal, at the slab's calculated lattice. The scales' crystals have lattices of their own, so even a pure metal's line can differ a little from the one that sets its scale.", "binding_energy_eV": {"Ru 3d5/2": {"r²SCAN": 278.67, "RPBE": 278.71, "PBEsol": 278.68}, "Al 2p3/2": {"r²SCAN": 71.62, "RPBE": 71.71, "PBEsol": 71.67}}, "clean_face's_work_function_eV": {"r²SCAN": 4.75, "RPBE": 4.58, "PBEsol": 4.8}, "work_function_with_the_species_in_r²SCAN_eV": 3.7}, "lines": [{"line": "Si 2p3/2", "atom": "Si1", "which_is": "Si in SiMe3(OH), bonded to O and 3 C", "atoms_like_it_with_itself": 1, "bond_lengths_ang": {"O": [1.69], "C": [1.86, 1.86, 1.86]}, "height_over_the_clean_face's_outermost_heavy_atom_ang": 3.6, "doubt": "With a hole in every cell the work function is under 2 eV, so the species probably draws too many electrons. In one such test, putting the holes twice as far apart cut those by 30%, and the line by 0.11 eV.", "binding_energy_eV": {"r²SCAN": 101.47, "RPBE": 101.42, "PBEsol": 101.35}, "shifts": [{"from": "free SiMe3(OH)'s Si bonded to O and 3 C", "eV": {"r²SCAN": -0.25, "RPBE": -0.38, "PBEsol": -0.31}, "initial-state_part_in_r²SCAN_eV": 1.48, "final-state_part_in_r²SCAN_eV": -1.73}], "in_r²SCAN": {"bader_charge_without_and_with_the_hole_e": [2.89, 2.21], "species'_gain_of_bader_electrons_with_the_hole": 0.36, "correction_for_the_hole's_images_already_included_eV": -0.16}}, {"line": "O 1s", "atom": "O2", "which_is": "O in SiMe3(OH), bonded to H and Si, and to Ru of the surface", "atoms_like_it_with_itself": 1, "bond_lengths_ang": {"H": [0.96], "Si": [1.69], "surface Ru": [2.27]}, "height_over_the_clean_face's_outermost_heavy_atom_ang": 2.4, "binding_energy_eV": {"r²SCAN": 532.69, "RPBE": 532.61, "PBEsol": 532.67}, "shifts": [{"from": "free SiMe3(OH)'s O bonded to H and Si", "eV": {"r²SCAN": -0.69, "RPBE": -0.84, "PBEsol": -0.68}, "initial-state_part_in_r²SCAN_eV": 2.09, "final-state_part_in_r²SCAN_eV": -2.78}], "in_r²SCAN": {"bader_charge_without_and_with_the_hole_e": [-1.44, -0.98], "species'_gain_of_bader_electrons_with_the_hole": 0.42, "correction_for_the_hole's_images_already_included_eV": -0.05}}, {"line": "C 1s", "atom": "C3", "which_is": "C in SiMe3(OH), bonded to 3 H and Si", "atoms_like_it_with_itself": 3, "bond_lengths_ang": {"H": [1.09, 1.09, 1.09], "Si": [1.86]}, "height_over_the_clean_face's_outermost_heavy_atom_ang": 5.2, "doubt": "With a hole in every cell the work function is under 2 eV, so the species probably draws too many electrons. In one such test, putting the holes twice as far apart cut those by 30%, and the line by 0.11 eV. The hole draws much of an electron from the slab, although it lies over 4 Å above the surface. That state may be weak in a spectrum, whose main line would then lie higher.", "binding_energy_eV": {"r²SCAN": 285.3, "RPBE": 285.21, "PBEsol": 285.21}, "shifts": [{"from": "free SiMe3(OH)'s C bonded to 3 H and Si", "eV": {"r²SCAN": 0.18, "RPBE": -0.04, "PBEsol": 0.1}, "initial-state_part_in_r²SCAN_eV": 1.28, "final-state_part_in_r²SCAN_eV": -1.1}], "in_r²SCAN": {"bader_charge_without_and_with_the_hole_e": [-0.71, -1.45], "species'_gain_of_bader_electrons_with_the_hole": 0.53, "range_of_the_like_atoms'_initial-state_shifts_from_this_one_eV": [-0.18, 0.08], "correction_for_the_hole's_images_already_included_eV": -0.16}}, {"line": "Ru 3d5/2", "atom": "Ru4", "which_is": "surface Ru bonded to 6 Al and 4 Ru, and to O of the species", "atoms_like_it_with_itself": 1, "bond_lengths_ang": {"Al": [2.58, 2.59, 2.59, 2.59, 2.62, 2.63], "Ru": [2.99, 3.01, 3.04, 3.04], "species O": [2.27]}, "height_over_the_clean_face's_outermost_heavy_atom_ang": 0.1, "binding_energy_eV": {"r²SCAN": 278.78, "RPBE": 278.8, "PBEsol": 278.8}, "shifts": [{"from": "the substrate's own line", "eV": {"r²SCAN": 0.12, "RPBE": 0.09, "PBEsol": 0.12}, "initial-state_part_in_r²SCAN_eV": 0.26, "final-state_part_in_r²SCAN_eV": -0.14}], "in_r²SCAN": {"bader_charge_without_and_with_the_hole_e": [-1.53, -1.38], "correction_for_the_hole's_images_already_included_eV": 0.0}}], "agreement_of_the_functionals": {"shifts_whose_sign_they_agree_on": 2, "shifts_whose_sign_they_disagree_on": 0, "other_shifts_within_0.1_eV_of_zero_in_one_or_more": 2, "their_mean_span": "0.14 eV, or 43% of the shifts' mean size"}, "clean_face's_top_atoms'_binding_energies_in_r²SCAN_eV": ["Ru bonded to 6 Al and 4 Ru, 0.0 Å deep: 278.53", "Ru bonded to 8 Al and 6 Ru, 2.1 Å deep: 278.81"], "structure": {"about": "In Å, with z along the outward normal. The atoms with lines are numbered, and the rest of the species and the slab's nearest atoms follow.", "cell_ang": [[11.907, 0.0, 0.0], [-5.954, 8.42, 0.0], [0.0, 0.0, 23.0]], "atoms": ["Si1 0.00 0.00 0.00", "O2 -1.03 0.50 -1.24", "C3 -0.62 0.82 1.55", "Ru4 -0.97 0.46 -3.50", "C 1.69 0.62 -0.47", "H 2.43 0.36 0.29", "H 1.70 1.70 -0.61", "H 2.05 0.13 -1.40", "C -0.06 -1.85 0.16", "H -1.08 -2.20 0.30", "H 0.53 -2.18 1.02", "H 0.34 -2.35 -0.73", "H 0.01 0.56 2.41", "H -0.62 1.91 1.45", "H -1.63 0.50 1.80", "H -1.98 0.49 -1.06", "Ru 2.02 0.45 -3.58", "Al -2.48 -1.63 -3.63", "Al 0.52 2.57 -3.64", "Al -2.47 2.57 -3.62", "Al 0.52 -1.65 -3.65", "Al 0.51 0.46 -5.67", "Al -2.45 0.46 -5.68", "Ru -3.99 0.47 -3.62", "Ru -0.98 -1.63 -5.71", "Ru -0.98 2.56 -5.70", "Al 3.50 -1.65 -3.61", "Ru -0.98 -3.74 -3.61", "Al -2.46 -5.85 -3.61"]}, "run_times": ["the ground state of a slab in VASP, in PBEsol and then RPBE and then r²SCAN (79 atoms): 1,049 s on 16 vCPUs (AMD EPYC).", "a core hole of a slab in VASP, in PBEsol and then RPBE and then r²SCAN, 4 runs (79 atoms): 846 to 1,476 s each on 16 vCPUs (AMD EPYC, Intel Xeon)."]}